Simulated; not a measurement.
{"formula": "Zn2MnBr6", "space_group": "Ibam", "property": "electric field gradients and quadrupole couplings", "method": {"name": "r²SCAN+U+rVV10 (U = 1.7 eV on Mn)", "program": "dft", "known_error": "In our tests on 74 crystals, none a known magnet or with a U, 83 quadrupole couplings lay typically 10% from the measured ones, but small ones can be far off, and in four salts with nearly degenerate d orbitals Fe's Mössbauer splittings were mostly 1.6 to 3 times too large."}, "notes": ["The gradients are for atoms at rest. Vzz is the tensor's principal value of largest size. A coupling is the size of eQVzz/h, for the isotope's tabulated quadrupole moment Q (Stone, IAEA, INDC(NDS)-0833, 2021). A site's number counts its element's sites in the structure's order.", "The gradients are those of the magnetic state, whose order, uneven filling of the orbitals or slight distortion can give a site a gradient or an asymmetry that the structure's symmetry forbids. Where it makes a site's atoms differ, the largest is given. An NQR line leaves out the hyperfine field of that order, which would split it.", "The remaining notes are on the crystal's structure and ground state.", "In our tests on five chlorides and bromides, the gap in r²SCAN with a U was up to 1.5 eV too narrow.", "r²SCAN+U+rVV10 can choose the wrong magnetic order, or give one to a crystal that really has none."], "caution": "Some of these results are doubtful; see the notes after them.", "values": {"sites": {"Zn": {"Vzz_1e21_V_per_m2": 1.79, "asymmetry": 0.56, "isotope": "67Zn", "quadrupole_coupling_size_MHz": 5.27, "highest_NQR_line_MHz": 1.5}, "Mn": {"Vzz_1e21_V_per_m2": 3.02, "asymmetry": 0.58, "isotope": "55Mn", "quadrupole_coupling_size_MHz": 24.1, "highest_NQR_line_MHz": 6.83}, "Br1": {"Vzz_1e21_V_per_m2": -26.9, "asymmetry": 0.56, "Vzz_axis": "along c", "isotope": "79Br", "quadrupole_coupling_size_MHz": 201, "highest_NQR_line_MHz": 106}, "Br2": {"Vzz_1e21_V_per_m2": -21.6, "asymmetry": 0.89, "Vzz_axis": "at 88° to its shortest bond (to Zn)", "isotope": "79Br", "quadrupole_coupling_size_MHz": 161, "highest_NQR_line_MHz": 90.5}}}, "structure": {"cell": {"a": 6.441, "b": 13.471, "c": 12.701}, "sites": [["Zn", "8j", 0.1168, 0.1787, 0], ["Mn", "4a", 0, 0, 0.25], ["Br", "8j", 0.247, 0.3485, 0], ["Br", "16k", 0.2366, 0.3922, 0.3428]], "relaxed_in": "r²SCAN+U+rVV10 (U = 1.7 eV on Mn)", "starting_structure": "a calculated one from the Alexandria database"}, "ground_state": {"method": "r²SCAN+U+rVV10", "program": "dft", "energy_above_hull_meV_per_atom": 50, "magnetic_order": "antiferromagnetic"}, "notes_on_the_results": {"notes": ["By Löwdin's projections, Br1's p orbital along the axis of Vzz holds 1.98 electrons, and the two across it 1.81 each on average; Br2's p orbital along the axis of Vzz holds 1.97 electrons, and the two across it 1.82 each on average. These counts move charge from anions to cations, so they compare only between sites with like neighbours, and to about 0.03 electron. In our tests an imbalance of under 0.2 electron followed the gradient poorly.", "Where the asymmetry is near 1, Vzz's sign and axis say little.", "The remaining notes are on the crystal's structure and ground state.", "The crystal's relaxation moved far from the starting structure.", "The crystal's relaxation began in space group C2/c with 18 atoms in the primitive cell, and ended within 0.03 Å of the higher symmetry of space group Ibam."]}, "run_times": {"this_property": ["r²SCAN+U+rVV10 single point with electric field gradients (18 atoms, 80 k-points, spin-polarised): 57 s on 16 vCPUs (Intel Xeon).", "r²SCAN+U+rVV10 single point (18 atoms, 80 k-points, spin-polarised): 80 s on 16 vCPUs (Intel Xeon).", "Together these used 37 vCPU-minutes."]}}